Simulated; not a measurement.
{"material": "amorphous Si₈₁Sr₁₉ oxynitride with 38% N", "family": "silicate glasses and oxynitrides", "design": {"base": "Si", "second": "Sr", "second_percent": 19, "third": null, "third_percent": 0, "fourth": null, "fourth_percent": 0, "nitrogen": 38}, "nominal_atomic_percent": {"N": 22.93, "O": 37.41, "Si": 32.13, "Sr": 7.54}, "method": "One cell of this glass, which learned potentials quenched from the melt and DFT then relaxed. One cell's values scatter about the glass's. Springs kept the hot anions from pairing. So fast a quench leaves more disorder than a real glass has, and the composition may really crystallise or unmix. VASP then calculated the cells in r²SCAN+rVV10 at one k-point, without spin. A cell counts as relaxed if no force is over 0.15 eV/Å. A learned potential proposes how the ions follow a strain or a field, and directions in which it slides are pinned. That can leave one cell's modulus a fifth too high. The moduli are Voigt's averages, an upper bound. Neighbours are counted within 1.32 times the cation's usual distance to its three nearest anions, and their means are over the cations. The mean bond length averages each kind of bond's median. The formation energy is from the elements' crystals and molecules, whose runs had their own cutoff and k-meshes, with no correction. The electrons' responses are plain r²SCAN's. The spectrum is of independent electrons on a finer mesh, with the empty bands raised by HSE06's shift. Tauc's line is fitted where α is 30,000 to 200,000 per cm, and no gap is given where it ends well below the cells' lowest transitions. The index is at 633 nm, from ε∞ in a finite field, with that spectrum's dispersion.", "check_against_measurements": {"summary": "Against measurements on dense films and bulk glasses of oxides and oxynitrides, this method's mean error, and its root-mean-square error in a change, were: density 1% low and 5% (45 cases); Young's modulus 18% low and 21% (29 cases); index 1% high and 3% (34 cases); dielectric constant κ 3% low and 37% (76 cases); Tauc gap 13% low and 23% (31 cases, and 1 with no value). Over amorphous materials of all sorts, they were 1% high and 2% for 50 bond lengths, and 1% high and 13% for 53 coordination numbers. No formation energy or thermal conductivity was compared.", "properties": {"density": {"bar": "met", "least_change_taken_as_resolved": "12%"}, "Young's modulus": {"bar": "missed, with an error in a change of 21% (23% among films), against a bar of 11% and 64% for predicting no change", "least_change_taken_as_resolved": "26%"}, "refractive index": {"bar": "missed, with an error in a change of 4.1% among films, against a bar of 3.5% and 19% for predicting no change", "least_change_taken_as_resolved": "7%"}, "dielectric constant κ": {"bar": "missed, with an error in a change of 37% (45% among films), against a bar of 15% and 90% for predicting no change", "least_change_taken_as_resolved": "45%"}, "Tauc gap": {"bar": "missed, with an error in a change of 23%, against a bar of 9% and 39% for predicting no change", "least_change_taken_as_resolved": "26%"}, "mean bond length": {"bar": "missed, with an error in a change of 2.7% among films, against a bar of 2% and 22% for predicting no change", "least_change_taken_as_resolved": "4%"}, "mean coordination number": {"bar": "missed, with an error in a change of 13% (15% among films), against a bar of 10% and 69% for predicting no change", "least_change_taken_as_resolved": "17%"}}}, "atoms_in_the_cell": {"N": 24, "O": 38, "Si": 33, "Sr": 8}, "density_g_per_cm3": 2.972, "youngs_modulus_gpa": 98.776, "mean_coordination": 4.488, "mean_bond_length_angstrom": 1.959, "formation_energy_ev_per_atom": -2.257, "static_dielectric_constant": 7.328, "refractive_index": 1.703, "tauc_gap_ev": 5.54, "bulk_modulus_gpa": 70.984, "shear_modulus_gpa": 38.947, "electronic_dielectric_constant": 2.844, "hse06_gap_between_levels_at_gamma_ev": 4.797, "failures": [], "structure_from_the_learned_potential": {"cubic_cell_side_angstrom": 11.304, "positions_angstrom": {"N": [[6.118, 7.167, 1.124], [1.882, 2.184, 5.456], [10.146, 5.512, 7.406], [2.827, 10.817, 5.371], [4.151, 1.563, 7.074], [10.37, 6.679, 4.889], [5.914, 0.189, 10.921], [10.928, 10.005, 1.86], [0.526, 3.067, 7.863], [5.045, 8.901, 10.087], [8.936, 3.564, 8.326], [1.23, 6.256, 0.255], [8.823, 10.808, 6.885], [8.282, 0.999, 9.322], [10.398, 10.114, 8.978], [9.755, 8.29, 11.039], [6.199, 2.375, 9.038], [2.205, 6.093, 8.896], [5.486, 5.982, 10.299], [7.133, 1.627, 6.797], [8.808, 1.562, 4.68], [10.323, 7.751, 2.518], [0.721, 8.981, 4.566], [6.119, 10.899, 8.203]], "O": [[11.047, 2.657, 3.484], [1.771, 8.207, 2.201], [9.916, 3.564, 0.592], [6.169, 8.693, 3.479], [1.293, 6.995, 6.442], [4.374, 1.357, 1.622], [8.402, 3.227, 2.664], [3.48, 1.38, 10.331], [2.004, 1.495, 2.838], [9.681, 1.093, 2.027], [3.5, 7.823, 0.254], [0.331, 0.858, 0.158], [3.287, 6.142, 2.225], [3.815, 6.901, 6.781], [8.932, 4.453, 5.539], [7.713, 4.885, 0.588], [7.044, 5.23, 7.122], [7.968, 6.72, 3.067], [3.579, 10.461, 0.466], [7.013, 10.813, 4.922], [7.75, 9.713, 9.527], [2.185, 3.888, 10.583], [10.535, 8.535, 6.84], [9.279, 10.81, 0.119], [8.076, 9.015, 1.772], [0.316, 0.259, 4.319], [5.264, 4.524, 1.345], [5.107, 5.14, 3.933], [3.314, 3.573, 2.643], [2.188, 9.472, 9.692], [0.417, 10.76, 6.746], [8.562, 8.657, 4.626], [7.425, 2.336, 0.32], [4.269, 1.646, 4.296], [6.17, 8.54, 6.02], [0.398, 4.36, 5.41], [2.595, 4.544, 6.732], [11.143, 4.927, 9.791]], "Si": [[3.39, 9.301, 10.67], [9.396, 9.705, 10.22], [7.026, 7.901, 2.332], [7.819, 2.319, 8.272], [10.393, 5.212, 5.717], [4.273, 0.619, 0.168], [10.659, 4.132, 8.411], [8.035, 0.56, 5.676], [1.344, 3.484, 6.453], [3.334, 1.135, 5.656], [2.502, 6.125, 7.262], [6.207, 5.502, 0.475], [0.946, 1.726, 4.098], [9.667, 8.899, 1.334], [4.285, 4.895, 2.623], [0.113, 7.796, 5.676], [6.935, 1.469, 10.368], [1.502, 5.269, 10.172], [7.019, 9.193, 4.861], [8.41, 3.414, 1.018], [5.632, 1.215, 7.69], [5.143, 7.45, 11.042], [3.57, 1.982, 2.872], [6.056, 10.228, 9.783], [10.519, 0.146, 1.028], [8.551, 4.797, 7.179], [2.314, 6.99, 1.242], [10.332, 10.102, 7.321], [9.47, 2.067, 3.303], [9.268, 7.412, 3.819], [0.382, 8.817, 2.839], [7.877, 10.999, 8.289], [1.183, 10.553, 5.273]], "Sr": [[0.389, 7.861, 9.16], [3.92, 3.585, 9.036], [0.928, 2.996, 1.055], [1.27, 0.623, 9.215], [10.038, 5.959, 0.522], [5.859, 7.113, 7.867], [6.74, 3.577, 4.732], [3.904, 8.39, 4.898]]}}, "structure_relaxed_by_dft": {"cubic_cell_side_angstrom": 11.284, "positions_angstrom": {"N": [[6.101, 7.151, 1.112], [1.882, 2.185, 5.439], [10.129, 5.501, 7.391], [2.828, 10.805, 5.36], [4.126, 1.572, 7.078], [10.354, 6.675, 4.874], [5.909, 0.163, 10.909], [10.915, 9.986, 1.838], [0.527, 3.065, 7.851], [5.025, 8.875, 10.062], [8.923, 3.553, 8.311], [1.216, 6.234, 0.266], [8.809, 10.802, 6.865], [8.265, 0.993, 9.309], [10.377, 10.106, 8.958], [9.736, 8.264, 11.004], [6.179, 2.361, 9.037], [2.204, 6.083, 8.89], [5.462, 5.95, 10.274], [7.113, 1.632, 6.789], [8.802, 1.583, 4.686], [10.31, 7.732, 2.506], [0.719, 8.968, 4.554], [6.107, 10.877, 8.186]], "O": [[11.035, 2.661, 3.464], [1.77, 8.2, 2.187], [9.902, 3.542, 0.579], [6.152, 8.693, 3.462], [1.288, 6.985, 6.446], [4.392, 1.354, 1.629], [8.393, 3.237, 2.663], [3.483, 1.359, 10.328], [2.011, 1.475, 2.828], [9.663, 1.093, 2.024], [3.476, 7.795, 0.242], [0.329, 0.87, 0.146], [3.287, 6.134, 2.225], [3.818, 6.891, 6.777], [8.909, 4.463, 5.515], [7.702, 4.873, 0.581], [7.016, 5.188, 7.12], [7.946, 6.705, 3.062], [3.581, 10.421, 0.503], [6.99, 10.815, 4.908], [7.738, 9.68, 9.505], [2.174, 3.866, 10.56], [10.519, 8.525, 6.829], [9.26, 10.791, 0.116], [8.061, 8.996, 1.756], [0.312, 0.255, 4.301], [5.262, 4.507, 1.358], [5.099, 5.147, 3.941], [3.304, 3.567, 2.65], [2.178, 9.474, 9.68], [0.423, 10.749, 6.732], [8.553, 8.665, 4.602], [7.402, 2.321, 0.337], [4.277, 1.652, 4.299], [6.171, 8.523, 6.003], [0.402, 4.362, 5.396], [2.597, 4.538, 6.719], [11.119, 4.927, 9.781]], "Si": [[3.381, 9.286, 10.659], [9.38, 9.686, 10.198], [7.006, 7.887, 2.32], [7.795, 2.319, 8.267], [10.376, 5.214, 5.703], [4.282, 0.598, 0.186], [10.638, 4.123, 8.404], [8.017, 0.576, 5.664], [1.346, 3.477, 6.44], [3.335, 1.136, 5.652], [2.503, 6.115, 7.257], [6.193, 5.484, 0.469], [0.947, 1.722, 4.085], [9.649, 8.879, 1.318], [4.28, 4.887, 2.628], [0.116, 7.786, 5.663], [6.921, 1.453, 10.361], [1.497, 5.257, 10.161], [7.006, 9.194, 4.839], [8.392, 3.404, 1.016], [5.613, 1.218, 7.684], [5.12, 7.423, 11.011], [3.574, 1.975, 2.872], [6.041, 10.196, 9.756], [10.503, 0.148, 1.022], [8.536, 4.782, 7.163], [2.306, 6.971, 1.245], [10.314, 10.097, 7.304], [9.455, 2.071, 3.297], [9.251, 7.405, 3.804], [0.38, 8.806, 2.827], [7.866, 10.974, 8.273], [1.187, 10.535, 5.26]], "Sr": [[0.392, 7.854, 9.14], [3.925, 3.611, 9.03], [0.935, 2.989, 1.053], [1.29, 0.651, 9.193], [10.02, 5.942, 0.533], [5.863, 7.102, 7.853], [6.714, 3.577, 4.748], [3.913, 8.365, 4.891]]}}, "run_times": ["melt and quench on the learned potential PET-MAD-S 1.6 (with VASP's single points, to correct its pressure), 6 runs (96 to 103 atoms): 5,232 to 6,734 s each on 4 vCPUs (AMD EPYC).", "r²SCAN+rVV10 relaxation in VASP, 6 runs (96 to 103 atoms): 212 to 810 s each on 16 vCPUs (AMD EPYC, Intel Xeon).", "r²SCAN response to a field in VASP, 4 runs (96 to 103 atoms): 623 to 1,407 s each on 16 vCPUs (AMD EPYC, Intel Xeon).", "r²SCAN+rVV10 force constants in VASP, 4 runs (96 to 103 atoms): 411 to 748 s each on 16 vCPUs (AMD EPYC, Intel Xeon).", "r²SCAN+rVV10 elastic constants in VASP, 6 runs (96 to 103 atoms): 623 to 854 s each on 16 vCPUs (AMD EPYC, Intel Xeon).", "HSE06 levels in VASP, 4 runs (96 to 103 atoms): 90 to 281 s each on 16 vCPUs (AMD EPYC, Intel Xeon).", "r²SCAN optical spectrum in VASP, 4 runs (96 to 103 atoms): 394 to 652 s each on 16 vCPUs (AMD EPYC, Intel Xeon)."]}